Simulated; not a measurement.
{"formula": "LaPdAl5", "space_group": "P4/mmm", "property": "orbital make-up of the electronic states", "method": {"name": "r²SCAN, with Löwdin's projections of the states", "program": "our DFT code", "known_error": "In our tests on 61 crystals, our DFT code and VASP agreed within 0.05 eV on a centre and 1 point on a share nine times in ten, but another choice of orbitals often changes a share by 10 to 60% of itself, and typically moves a centre by 0.1 eV, or by 0.3 for an early metal's d and 0.7 for a metal's p."}, "notes": ["Our DFT code projects the states on free atoms' orbitals, made orthogonal by Löwdin's method, and our own script averages over energy, so counts and shares are approximate.", "A shell's centre is the mean energy of the middle 80% of its filled states, over all its element's atoms, and its marks are the means around their 10% and 90% points. Its count includes its share of the bonds, so a formally empty shell has one too.", "Energies are from the Fermi level, and states are counted down to −12 eV, or −17 for La 5d and Al 3p. A shell may have gaps between its marks, so its centre is a mean and needn't be a level. Weight in a distant band can pull a mark far out, and the centre too.", "Densities of states are of both spins, and are converged to about 5%, except beside narrow peaks and in dips. Those at the Fermi level are averaged over about 0.1 eV, so beside a steep edge they take in its tail.", "The rest of the states lies in shells that aren't named, such as most elements' outer s, or in no orbital, as between the atoms. Most metals' empty p shells aren't projected on, so their neighbours' counts and shares take in part of that weight.", "The d shell of La is wide enough to take in part of the neighbours' states, so its weight in the filled states and at the Fermi level can be too high.", "The f shell of La is empty in the free atom, so its count is mixed in from other states, and its weight in the filled states and at the Fermi level depends much on the projection."], "values": {"filled_shells": {"La 5d": {"electrons_per_atom": 3.0, "centre_eV": -2.65, "lower_mark_eV": -6.0, "upper_mark_eV": -0.7}, "La 4f": {"electrons_per_atom": 0.2, "centre_eV": -1.53, "lower_mark_eV": -4.4, "upper_mark_eV": -0.1}, "Pd 4d": {"electrons_per_atom": 9.3, "centre_eV": -4.69, "lower_mark_eV": -6.0, "upper_mark_eV": -3.2}, "Al 3p": {"electrons_per_atom": 2.0, "centre_eV": -3.36, "lower_mark_eV": -8.1, "upper_mark_eV": -0.9}}, "states_at_the_fermi_level_per_eV_per_atom": 0.35, "mean_states_per_eV_per_atom_in_ranges_from_the_fermi_level": {"−1.5 to 0 eV": 0.33, "−0.3 to 0 eV": 0.29, "0 to 0.3 eV": 0.39, "0 to 1.5 eV": 0.42}, "shares_at_the_fermi_level_percent": {"Al 3p": 54, "La 5d": 18, "La 4f": 6, "Pd 4d": 6, "the rest": 16}, "states_at_the_fermi_level_per_eV_per_atom_of_its_element": {"La 5d": 0.43, "La 4f": 0.15, "Pd 4d": 0.15, "Al 3p": 0.26}}, "structure": {"cell": {"a": 4.396, "c": 7.083}, "sites": [["La", "1a", 0, 0, 0], ["Pd", "1b", 0, 0, 0.5], ["Al", "1c", 0.5, 0.5, 0], ["Al", "4i", 0, 0.5, 0.3067]], "relaxed_in": "r²SCAN", "starting_structure": "a calculated one from the Open Quantum Materials Database"}, "ground_state": {"method": "r²SCAN", "program": "our DFT code", "energy_above_hull_meV_per_atom": 122, "magnetic_order": "none"}, "notes_on_the_results": {"notes": ["Within 1.5 eV of the Fermi level the density of states, per eV and atom and averaged over about 0.1 eV, is highest (0.67) at the lower end of that range. Within 1.5 eV of the Fermi level it is lowest (0.25) at −0.30 eV."]}, "run_times": {"this_property": ["Our DFT code, r²SCAN single point with density of states (7 atoms, 320 k-points, 2,250-point k-mesh for the density of states): 27 s on 4 vCPUs (AMD EPYC)."]}}